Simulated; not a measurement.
{"formula": "Cu2MgGeSe4", "space_group": "I-42m", "property": "thermal expansion", "method": {"name": "the quasi-harmonic approximation to first order (Grüneisen's relation), by finite displacements in r²SCAN", "program": "The DFT code for the forces and stresses, with our own scripts for the phonons and their sums", "known_error": "In our test of r²SCAN on 31 insulators without moments, mostly simple and all bonded in three dimensions, the mean coefficient near 300 K was typically 9% from the measured one, and nine in ten were within 20%, while the seven whose axes were compared, all uniaxial, were typically 1 × 10⁻⁶/K off along an axis and 4 at worst, which a crystal that expands more may exceed."}, "notes": ["The phonons are frozen waves at 3 special wavevectors, in supercells of up to 32 atoms, with the crystal pulled and pushed by up to 0.8%.", "The modes and the stiffness are kept as at 0 K, so above 300 K a real crystal's coefficient usually rises further than these do.", "The full quasi-harmonic approximation, which lets the crystal soften as it swells, tends to overshoot in insulators. Here the full approximation takes each frequency as a straight line in the strain. In our test on seven cubic crystals, a fifth to a third of its rise over the first-order value came from that simplification.", "The listed modes are at the volume of 0 K, and their Grüneisen parameters are for pressure from all sides. A single mode's is less sure than a group's, above all at a low frequency.", "Left out are defects, melting and other changes of phase, and any anharmonicity beyond the modes' shift with strain.", "A mean coefficient is over the directions, and at one temperature unless a range is named. The bulk moduli are Reuss's bound. Those at 0 and 300 K are the static lattice's at those temperatures' volumes, so they have only the softening that comes from swelling. The modes are grouped by frequency, and their Grüneisen parameters are weighted by heat capacity. Those, the thermal pressures and any compliances are at the volume of 0 K with zero-point motion, and the mean coefficient is the thermal pressure over three times the modulus there.", "Wavevectors q are in the reciprocal axes of the conventional cell.", "The remaining notes are on the crystal's structure and ground state.", "r²SCAN puts Cu's and Ag's filled d levels too high, so such a compound's gap is typically 0.6 to 1.1 eV too narrow, and can close."], "structure": {"cell": {"a": 5.72, "c": 11.06}, "sites": [["Cu", "4d", 0, 0.5, 0.25], ["Mg", "2a", 0, 0, 0], ["Ge", "2b", 0, 0, 0.5], ["Se", "8i", 0.2357, 0.2357, 0.3678]], "relaxed_in": "r²SCAN", "starting_structure": "a calculated one, made by putting other elements into a structure from the Materials Project or the Crystallography Open Database and relaxing it with the learned potential PET-OMat"}, "values": {"mean_linear_expansion_at_300_K_1e-6_per_K": 9.1, "expansion_by_axis_at_300_K_1e-6_per_K": {"a": 8.3, "b": 8.3, "c": 10.8}, "thermal_pressure_by_axis_at_300_K_MPa_per_K": {"a": 1.7, "b": 1.7, "c": 1.7}, "compliances_at_0_K_per_TPa": {"S11 + S12": 13.8, "S13": -8.91, "S33": 24.2}, "mean_linear_expansion_by_temperature_1e-6_per_K": {"100 K": 4.6, "200 K": 8.2, "300 K": 9.1, "400 K": 9.5, "500 K": 9.7, "700 K": 9.9, "1000 K": 10.0, "1300 K": 10.0}, "mean_linear_expansion_from_300_to_1000_K_1e-6_per_K": 9.8, "fully_quasi_harmonic_expansion_at_300_K_1e-6_per_K": 9.6, "mean_gruneisen_parameter_at_300_K": 0.99, "mean_frequency_by_third_of_the_modes_cm-1": {"lowest": 67, "middle": 161, "highest": 248}, "gruneisen_parameter_by_third_of_the_modes": {"lowest": -0.5, "middle": 1.8, "highest": 1.7}, "part_of_mean_expansion_by_third_of_the_modes_1e-6_per_K": {"lowest": -1.4, "middle": 5.7, "highest": 4.9}, "thermal_pressure_at_300_K_MPa_per_K": 1.7, "zero_point_swelling_percent_of_volume": 0.48, "volume_at_300_K_Å3_per_atom": 22.84, "density_at_300_K_g_per_cm3": 4.91, "static_bulk_modulus_GPa": 63, "bulk_modulus_at_0_K_GPa": 62, "bulk_modulus_at_300_K_GPa": 61, "heat_capacity_at_constant_pressure_at_300_K_J_per_K_mol_atoms": 23.7, "specific_heat_at_300_K_J_per_g_K": 0.352, "calculated_wavevectors": [{"at": "q = (1/4, 1/4, 1/2)", "percent_of_zone": 50.0, "modes_as_cm-1_and_gruneisen_parameter": [[40, -0.9], [42, -1.0], [60, -0.8], [63, -1.1], [68, -1.0], [79, 0.3], [82, 0.2], [96, 0.3], [119, 0.8], [139, 1.8], [149, 1.6], [153, 1.9], [170, 1.79], [182, 2.36], [186, 1.88], [187, 2.47], [193, 2.13], [197, 2.13], [252, 1.46], [255, 1.62], [259, 1.37], [267, 1.74], [275, 1.67], [286, 1.37]]}, {"at": "q = (1/4, 1/4, 0)", "percent_of_zone": 25.0, "modes_as_cm-1_and_gruneisen_parameter": [[32, -1.2], [49, -0.1], [62, -1.2], [66, -0.2], [68, -1.0], [78, 0.1], [78, 1.0], [89, 0.0], [115, 0.4], [145, 2.0], [150, 1.9], [151, 1.6], [170, 1.65], [179, 2.24], [186, 2.54], [188, 1.9], [195, 2.05], [200, 2.14], [251, 1.45], [254, 1.57], [258, 1.31], [266, 1.78], [276, 1.53], [286, 1.59]]}, {"at": "q = (1/4, 1/4, 1)", "percent_of_zone": 25.0, "modes_as_cm-1_and_gruneisen_parameter": [[47, -1.1], [57, -0.2], [59, -1.0], [62, -0.6], [68, -0.4], [78, -0.4], [78, 0.1], [95, -0.1], [124, 1.7], [135, 1.1], [147, 1.7], [156, 1.9], [170, 1.83], [183, 1.78], [185, 2.63], [190, 2.42], [192, 1.95], [192, 2.28], [252, 1.47], [255, 1.71], [258, 1.43], [268, 1.71], [275, 1.67], [287, 1.26]]}]}, "ground_state": {"method": "r²SCAN", "program": "dft", "energy_above_hull_meV_per_atom": 18, "magnetic_order": "none"}, "notes_on_the_results": {"notes": ["As a check, a set that samples the zone more coarsely (2 special wavevectors, in supercells of up to 32 atoms) gives a mean coefficient of 9.2 × 10⁻⁶/K and a mean Grüneisen parameter of 0.99, both at 300 K. Along an axis the two sets' coefficients differ by up to 0.1 × 10⁻⁶/K. Both sets were chosen by the learned potentials PET-OMAD and PET-MAD, which give 6.7 and 7.1 × 10⁻⁶/K for the mean coefficient at 300 K, on structures that the potentials relaxed and DFT didn't.", "In the coarser set of wavevectors, the Grüneisen parameters of the groups of modes differ by up to 0.03, and their mean frequencies by up to 1%.", "Modes with a negative Grüneisen parameter cancel 16% of what the rest adds to the mean coefficient. In the coarser set that share is 16%.", "In DFT the crystal has no imaginary mode at the wavevectors that were calculated for these numbers, near the volume that zero-point motion gives it. It is stable throughout the zone in the learned potentials PET-OMAD, PET-MAD and PET-OMat, on structures that the potentials relaxed and DFT didn't.", "A separate calculation of its harmonic spectrum, by frozen waves, found no imaginary mode at its own wavevectors."]}, "run_times": {"this_property": ["The learned potential PET-OMAD, relaxation, and quasi-harmonic phonons in supercells (8-atom unit cell): 95 s on 4 vCPUs (Intel Xeon).", "The learned potential PET-MAD, relaxation, and quasi-harmonic phonons in supercells (8-atom unit cell): 2.6 min on 4 vCPUs (Intel Xeon).", "The learned potential PET-OMat, relaxation, and quasi-harmonic phonons in supercells (8-atom unit cell): 95 s on 4 vCPUs (Intel Xeon).", "r²SCAN single point (8 atoms, 288 k-points): 26 s on 4 vCPUs (AMD EPYC).", "r²SCAN single point, 13 runs (8 atoms, 288 k-points): 16 to 28 s each on 4 vCPUs (Intel Xeon), summing to 4.7 min.", "r²SCAN single point, 112 runs (32 atoms): from 41 s to 3.0 min (both of those: 72 k-points) on 16 vCPUs, summing to 2.7 h.", "Together these used 43 vCPU-hours."]}}